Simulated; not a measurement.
{"formula": "AgInSeS", "space_group": "I2_12_12_1", "property": "quasiparticle band gap", "method": {"name": "G₀W₀ from r²SCAN with the DFT code's correction for the incomplete basis, without phonons or spin–orbit coupling, but for the values that name the coupling", "program": "The DFT code, with the basis correction from", "known_error": "In our tests on 29 compounds of Ag, G₀W₀ from r²SCAN with the basis correction and the self-energy's diagonal alone missed 16 measured band gaps by 0.2 eV on average (by 7% in the median) and by 0.4 at worst, and was too wide in 4 and too narrow in 12. It lay from 0.27 eV below to 0.70 eV above the 13 measured optical gaps, which excitons can lower, and differed from them by 9% in the median. Spin–orbit coupling was included in those tests."}, "notes": ["For the gap with spin–orbit coupling, each band edge is moved as the coupling moves it in r²SCAN."], "structure": {"cell": {"a": 5.875, "b": 6.081, "c": 11.544}, "sites": [["Ag", "4c", 0, 0.25, 0.1054], ["In", "4c", 0, 0.25, 0.6253], ["Se", "4a", 0.757, 0, 0.25], ["S", "4b", 0.25, 0.9792, 0]], "relaxed_in": "r²SCAN+rVV10", "starting_structure": "a calculated one from the Materials Project"}, "values": {"band_gap_eV": 1.44, "gap_type": "direct", "valence_top_at": "Γ", "conduction_bottom_at": "Γ", "least_direct_gap_eV": 1.44, "numerical_error_eV": 0.25, "quasiparticle_weight_at_valence_top": 0.75, "quasiparticle_weight_at_conduction_bottom": 0.79, "gap_between_the_same_states_in_r²SCAN_eV": 0.65, "gap_between_the_same_states_with_bare_exchange_eV": 6.9, "band_gap_with_spin_orbit_eV": 1.42, "least_direct_gap_with_spin_orbit_eV": 1.42}, "ground_state": {"method": "r²SCAN+rVV10", "program": "dft", "energy_above_hull_meV_per_atom": 5, "band_gap_eV": 0.61, "magnetic_order": "none"}, "notes_on_the_results": {"notes": ["G₀W₀ starts from r²SCAN without rVV10, whose gap on this structure is 0.65 eV.", "On 128 k-points, with the screening and the empty bands cut off at 100 eV, G₀W₀'s gap is an unconverged 1.07 eV between the final edge states. Extrapolating the mesh, from 64 and 128 points, changes that by +0.05 eV. The DFT code's own correction for the incomplete basis, taken from two further runs on that finer mesh, one without it and one with it and with the program's own choice of bands and screening cutoff, changes it by +0.32 eV. The numerical error is about ±0.25 eV, mostly from the basis. The basis's share of that error isn't measured for this crystal, but is taken as 40% of the correction, and at least 0.25 eV.", "The compact d levels of Ag converge very slowly with the basis in GW, so where they form a band edge, the gap rests on the DFT code's correction for that basis, and may be off by a few tenths of an eV.", "Spin–orbit coupling changes r²SCAN's gap by under 0.02 eV.", "As is usual, this G₀W₀ takes only the self-energy's diagonal, and linearises the quasiparticle equation. The weights Z are from the runs without the basis correction.", "The DFT code gives the quasiparticle levels and their correction for the basis, and our own scripts extrapolate them in k-points and interpolate them onto a denser mesh of k-points."]}, "run_times": {"this_property": ["G₀W₀@r²SCAN quasiparticle energies with their ground state (8 atoms, 32 k-points, 522 bands, 100 eV screening cutoff): 43 s on 4 vCPUs (AMD EPYC).", "G₀W₀@r²SCAN quasiparticle energies with their ground state (8 atoms, 4×4×4 k-mesh, 522 bands, 100 eV screening cutoff): 29 s on 16 vCPUs (AMD EPYC).", "G₀W₀@r²SCAN quasiparticle energies with their ground state (8 atoms, 128 k-points, 522 bands, 100 eV screening cutoff): 85 s on 60 vCPUs (AMD EPYC).", "r²SCAN+rVV10 single point with band energies, 2 runs (8 atoms, 128 k-points): 22 s (bands at 14 k-points) and 32 s (bands at 16 k-points) on 4 vCPUs.", "G₀W₀@r²SCAN quasiparticle energies without the basis correction, with their ground state (8 atoms, 128 k-points, 522 bands, 100 eV screening cutoff): 27 min on 4 vCPUs (Intel Xeon).", "G₀W₀@r²SCAN quasiparticle energies with the basis correction, with their ground state (8 atoms, 128 k-points, 321 bands, 100 eV screening cutoff): 18 min on 4 vCPUs (Intel Xeon).", "r²SCAN single point, 2 runs (8 atoms): 9 s (48 k-points) and 16 s (200 k-points) on 4 vCPUs (AMD EPYC).", "r²SCAN single point with band energies, 2 runs (8 atoms, 128 k-points): 13 s (bands at 4 k-points) and 28 s (bands at 115 k-points) on 4 vCPUs (AMD EPYC).", "r²SCAN+SOC single point with band energies (8 atoms, 75 k-points, with a search for the band edges over many further k-points): 65 s on 4 vCPUs (Intel Xeon 6975P-C).", "r²SCAN single point with band energies (8 atoms, 128 k-points, bands at 1 k-point): 11 s on 4 vCPUs (AMD EPYC).", "r²SCAN+rVV10 single point with band energies (8 atoms, 128 k-points, bands at 1 k-point): 23 s on 4 vCPUs (Intel Xeon).", "Together these used 4.9 vCPU-hours."]}}